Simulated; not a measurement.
{"formula": "CsFe2Br8", "space_group": "C2/m", "property": "relaxed structure and formation energy", "method": {"name": "r²SCAN+U+rVV10 (U = 2.5 eV on Fe)", "program": "dft", "known_error": "On oxides and halides with a U in our tests, it missed measured formation enthalpies by 0.03 eV per atom and volumes by 2% on average. Its competing phases and elements may have used any of our builds. Put on one zero, their energies agreed within 0.13 meV per atom in nine of ten, but about one magnetic run in fifty ended in another state."}, "notes": ["The hull is built from a list of measured and predicted phases of these elements, in the same method. Most of those were relaxed by a learned potential and then loosely by DFT, which in a few left the potential's cell as it was.", "The energies of the metals with a U, and of O₂, F₂ and Cl₂, each have a shift that is fitted to measured formation enthalpies.", "The states at the Fermi level are averaged over about 0.1 eV.", "A label such as Br1 counts that element's sites, in the structure's order.", "The formation energy is relative to bcc Cs, Fe's fitted energy and solid Br₂.", "Our list of phases has no other structure of this formula, so none was compared.", "r²SCAN+U+rVV10 can choose the wrong magnetic order, or give one to a crystal that really has none."], "caution": "Some of these results are doubtful; see the notes after them.", "structure": {"cell": {"a": 13.738, "b": 6.657, "c": 9.164, "beta": 112.11}, "sites": [["Cs", "2a", 0, 0, 0], ["Fe", "4i", 0.1996, 0, 0.6707], ["Br", "4i", 0.1808, 0, 0.4086], ["Br", "4i", 0.376, 0, 0.842], ["Br", "8j", 0.107, 0.263, 0.7324]], "relaxed_in": "r²SCAN+U+rVV10 (U = 2.5 eV on Fe)", "before_relaxation": {"source": "a calculated one from the Alexandria database", "space_group": "C2/m", "cell": {"a": 14.592, "b": 6.982, "c": 9.604, "beta": 113.56}, "sites": [["Cs", "2a", 0, 0, 0], ["Fe", "4i", 0.2028, 0, 0.6959], ["Br", "4i", 0.1616, 0, 0.437], ["Br", "4i", 0.3777, 0, 0.8241], ["Br", "8j", 0.1347, 0.2602, 0.7712]]}}, "values": {"formation_energy_eV_per_atom": -0.791, "energy_above_hull_meV_per_atom": 97, "band_gap_eV": 0.0, "states_at_fermi_level_per_eV_per_atom": 0.12, "unenhanced_sommerfeld_coefficient_mJ_per_K2_per_mol_of_atoms": 0.27, "density_g_per_cm3": 3.78, "volume_Å3_per_atom": 35.29, "magnetic_order": "antiferromagnetic", "kind_of_order_is_decided_in_this_method": true, "net_moment_μB_per_formula_unit": 0.0, "dimensions_of_bonding": 3, "is_polar": false, "nearest_neighbours_Å": {"Fe–Br": 2.32, "Cs–Br": 3.63}, "neighbours": {"Cs": "10 Br (2 at 3.63, 4 at 3.74 and 4 at 3.77 Å)", "Fe": "4 Br (1 at 2.32, 1 at 2.34 and 2 at 2.35 Å) [FeBr₄ tetrahedron, angles 96 to 113°]", "Br1": "1 Fe at 2.32 Å and 1 Cs at 3.63 Å", "Br2": "1 Fe at 2.34 Å and 2 Cs at 3.77 Å", "Br3": "1 Fe at 2.35 Å and 1 Cs at 3.74 Å"}, "lowest_mixture_of_other_formulas": [{"formula": "FeBr3", "space_group": "R-3", "share_of_atoms": 0.485, "formation_energy_eV_per_atom": -0.658, "structure_is_from": "the Materials Project"}, {"formula": "Cs3Fe2Br9", "space_group": "P6_3/mmc", "share_of_atoms": 0.424, "formation_energy_eV_per_atom": -1.343}, {"formula": "Br2", "share_of_atoms": 0.091}], "energy_above_that_mixture_meV_per_atom": 97}, "notes_on_the_results": {"notes": ["DFT reaches this structure both by itself and after a learned potential has taken the relaxation's first steps. No distortion of lower symmetry was looked for, except any that an order of spins or orbitals brings, so the crystal may be unstable against one.", "The crystal's relaxation moved far from the starting structure.", "Occupations of the d shells' natural orbitals, out of 1 for each spin, with U = 2.5 eV on Fe: Fe, majority 1.00 × 4, 0.98 and minority 0.30, 0.28, 0.25, 0.13, 0.12.", "The electrons with a U may settle in several states, and this is the lowest that a search found in this cell.", "Its Fermi level lies about 0.6 eV below a gap of about 1.2 eV, with 2 holes between them for every 22 atoms.", "The crystal comes out as a metal with its U, which suits insulators: a U favours moments, and an order of charges or orbitals that would open a gap can be missed."]}, "run_times": {"relaxation_and_ground_state": ["The learned potential PET-OMat, first guess at the structure, which DFT may not use (11 atoms): 11 s on 4 vCPUs (AMD EPYC).", "r²SCAN+U+rVV10 single point, 19 runs: from 13 s (11 atoms, 72 k-points, spin-polarised, light settings) to 46 s (22 atoms, 30 k-points, spin-polarised, light settings) on 4 vCPUs, summing to 8.9 min.", "r²SCAN+U+rVV10 single point, 2 runs (spin-polarised): 6 s (11 atoms, 3×3×3 k-mesh) and 15 s (22 atoms, 36 k-points, light settings) on 16 vCPUs.", "r²SCAN+U+rVV10 search for the lowest filling of the orbitals, 3 runs (9 k-points, spin-polarised, light settings): from 26 s (22 atoms) to 1.8 min (11 atoms) on 4 vCPUs (AMD EPYC), summing to 3.9 min.", "r²SCAN+U+rVV10 relaxation, 2 runs (11 atoms, spin-polarised): 3 s (45 k-points, 2 steps) and 7 s (100 k-points, 10 steps) on one H100 GPU.", "r²SCAN+U+rVV10 relaxation, 2 runs (11 atoms, spin-polarised): 27 s (36 k-points, 7 steps) and 85 s (108 k-points, 5 steps) on 4 vCPUs.", "r²SCAN+U+rVV10 relaxation, 2 runs (spin-polarised): 44 s (11 atoms, 240 k-points, 4 steps) and 78 s (22 atoms, 120 k-points, 5 steps) on 16 vCPUs (AMD EPYC).", "r²SCAN+U+rVV10 single point with band energies (22 atoms, 120 k-points, bands at 120 k-points, spin-polarised): 5 s on one H100 GPU.", "Together these used 98 vCPU-minutes and 16 s of an H100."]}}